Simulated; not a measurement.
{"formula": "MoCr4Al", "space_group": "F-43m", "property": "Bader charges", "method": {"name": "r²SCAN, with Bader's analysis of the density", "program": "our DFT code", "known_error": "In our tests on over 100 crystals, our DFT code's and VASP's mean charges of an element differed by 0.01 e in the median, and by about 0.3 e at most, in perchlorates, where our DFT code's match a calculation with all the electrons."}, "notes": ["A Bader charge is not an oxidation state: in a salt it's usually smaller, and in an alloy it also counts how the atoms share the space.", "Our own script averages the atoms' charges, and gives any maximum of the density on a bond between two like atoms of a non-metal or metalloid to those atoms.", "Electrons between the atoms, as in an electride, count as an atom's unless the density has a maximum there.", "The remaining notes are on the crystal's structure and ground state.", "r²SCAN puts the magnetic metals Cr, Fe and Co too low in energy beside many of their compounds, so one that has been made can seem unstable, most of all where that element is among its competing phases."], "structure": {"cell": {"a": 6.724}, "sites": [["Mo", "4a", 0, 0, 0], ["Cr", "16e", 0.6248, 0.6248, 0.6248], ["Al", "4c", 0.25, 0.25, 0.25]], "relaxed_in": "r²SCAN", "starting_structure": "a calculated one from the Alexandria database"}, "values": {"mean_charges_e": {"Mo": -0.17, "Cr": -0.26, "Al": 1.19}, "mean_basin_volumes_Å3": {"Mo": 17.0, "Cr": 12.5, "Al": 8.9}}, "ground_state": {"method": "r²SCAN", "program": "our DFT code", "energy_above_hull_meV_per_atom": 246, "magnetic_order": "none"}, "run_times": {"this_property": ["Our DFT code, r²SCAN single point with Bader charges (6 atoms, 11×11×11 k-mesh): 25 s on 4 vCPUs (AMD EPYC)."]}}